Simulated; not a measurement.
{"formula": "Ca3PtGa3Ge2", "space_group": "P-62m", "property": "optical response and colour of a metal", "method": {"name": "r²SCAN", "program": "dft", "known_error": "In our tests on 21 metals, its reflectance near 633 nm missed the measured one by 4 percentage points in the median, but by 19 to 28 in copper, TiN and AuAl₂, and in an earlier test by 38 in VN."}, "notes": ["The spectrum is that of independent particles, without local fields or spin–orbit coupling. The free electrons' damping isn't calculated, but taken as 0.1 eV. The transitions between bands are smeared by 0.1 eV, and their lifetimes, which would smooth peaks and dips, are left out.", "A reflectance is a flat surface's at normal incidence, and the colour is that of its mirror reflection in daylight. They and ε are means over polarisations. The film is free-standing and has that mean ε, and the sunlight is AM1.5G. The sphere is far smaller than the wavelength, and a value for a range is a mean over photon energy.", "The lowest plasmon is taken as the first energy at which ε₁ rises through zero with an ε₂ under 2, or under 5 if that zero is sharp. The strongest peak of energy loss can lie far higher. Over 8 eV ε₁ often grazes zero, so the plasmon can be many eV wide, and another zero could have counted. Its energy hasn't been tested against measurement."], "values": {"unscreened_plasma_energy_of_free_electrons_eV": 3.41, "least_unscreened_plasma_energy_over_polarisations_eV": 2.97, "polarisation_of_plasmon_and_onset": "across c", "lowest_plasmon_eV": 14.05, "interband_onset_eV": null, "reflectance_percent": {"450 nm": 55, "550 nm": 58, "633 nm": 54, "650 nm": 54}, "permittivity_at_633_nm": {"ε1": 6.1, "ε2": 25}, "interband_ε2": {"0.5 eV": 7.4, "0.75 eV": 15, "1 eV": 16, "1.25 eV": 22, "1.5 eV": 23, "2 eV": 25, "3 eV": 12, "5 eV": 7.9}, "colour_CIELAB": {"L*": 80, "a*": -5, "b*": 2, "C*": 5}, "sunlight_absorbed_by_an_opaque_piece_percent": 47, "daylight_through_a_10_nm_film_percent": 17, "width_of_hyperbolic_range_eV": 0.0, "absorption_of_a_small_sphere_in_water_um2_per_um3": {"400 to 700 nm": 15, "700 to 1350 nm": 3.6}, "mean_interband_ε2_from_800_to_2500_nm": 17}, "structure": {"cell": {"a": 6.96, "c": 4.321}, "sites": [["Ca", "3f", 0.423, 0, 0], ["Pt", "1a", 0, 0, 0], ["Ga", "3g", 0.7667, 0, 0.5], ["Ge", "2d", "1/3", "2/3", 0.5]], "relaxed_in": "r²SCAN", "starting_structure": "a calculated one from the Alexandria database"}, "ground_state": {"method": "r²SCAN", "program": "dft", "energy_above_hull_meV_per_atom": 0, "magnetic_order": "none"}, "notes_on_the_results": {"notes": ["The free electrons' plasma energy is 3.41 eV (3.6 across c and 3.0 along c). The plasmon is given for light polarised across c, where the crystal conducts best. That polarisation's ε₁ first rises through zero at 0.68 eV, but with an ε₂ of 11 that is too damped to count as a plasmon. The lowest zero that is sharp, or has little loss, is the plasmon at 14.05 eV.", "Up to 8 eV, the mean ε₂ of the transitions between bands has a local peak of 32 at 1.7 eV. For light polarised across c, the ε₂ of the transitions between bands is already over 1 at 0.3 eV, the lowest energy that is looked at, so no onset is given. A clear window, in which it stays under 1 just above the plasmon, is looked for only where the plasmon lies under 5 eV.", "At 633 nm, depending on the polarisation, it reflects 56% across c and 50% along c, a contrast of 6 points.", "Between 0.5 and 5 eV, a small sphere of it in water absorbs with its most prominent peak at 3.05 eV, where its cross-section for each volume is 29 μm² per μm³ and ε is −0.45 + 6.2i for the polarisation that absorbs most. By 5 eV that cross-section has risen further, to 72. The sphere's plasmon needs ε₁ near −3.5 and a small ε₂.", "From 3.10 eV to 4.63 eV, ε₁ is negative for one polarisation and positive for another, and that is the widest of several such stretches. But to count as hyperbolic it has to be larger in size than ε₂ in both, and no such range is 0.05 eV wide. Within that stretch it comes nearest at 3.90 eV, where ε is −6.0 + 9.1i across c and 5.4 + 8.1i along c."]}, "run_times": {"this_property": ["r²SCAN single point with independent-particle optics (9 atoms, 490 k-points, 131 bands, k·p interpolation between the k-points): 1.8 min on 4 vCPUs (AMD EPYC)."]}}